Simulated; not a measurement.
{"formula": "Fe5Si3", "space_group": "Cmmm", "property": "Bader charges", "method": {"name": "r²SCAN, with Bader's analysis of the density", "program": "our DFT code", "known_error": "In our tests on over 100 crystals, our DFT code's and VASP's mean charges of an element differed by 0.01 e in the median, and by about 0.3 e at most, in perchlorates, where our DFT code's match a calculation with all the electrons."}, "notes": ["Sites are numbered by element in the order of the structure's list, and are given only where an element's atoms differ by 0.05 e or more.", "A Bader charge is not an oxidation state: in a salt it's usually smaller, and in an alloy it also counts how the atoms share the space.", "Our own script averages the atoms' charges, and gives any maximum of the density on a bond between two like atoms of a non-metal or metalloid to those atoms.", "Electrons between the atoms, as in an electride, count as an atom's unless the density has a maximum there.", "The remaining notes are on the crystal's structure and ground state.", "r²SCAN puts the magnetic metals Cr, Fe and Co too low in energy beside many of their compounds, so one that has been made can seem unstable, most of all where that element is among its competing phases.", "r²SCAN can give a metal moments that are too large, or that the real one lacks, and can choose the wrong order."], "caution": "The crystal's structure or ground state is in some doubt; see the notes after the results.", "structure": {"cell": {"a": 5.525, "b": 7.798, "c": 3.872}, "sites": [["Fe", "2a", 0, 0, 0], ["Fe", "4e", 0.25, 0.25, 0], ["Fe", "4h", 0.2584, 0, 0.5], ["Si", "2b", 0.5, 0, 0], ["Si", "4j", 0, 0.2431, 0.5]], "relaxed_in": "r²SCAN", "starting_structure": "a calculated one from the Alexandria database"}, "values": {"mean_charges_e": {"Fe": -0.2, "Si": 0.34}, "charges_of_unlike_sites_e": {"Fe1": 0.46, "Fe2": -0.39, "Fe3": -0.34}, "mean_basin_volumes_Å3": {"Fe": 10.5, "Si": 10.4}}, "ground_state": {"method": "r²SCAN", "program": "our DFT code", "energy_above_hull_meV_per_atom": 38, "magnetic_order": "antiferromagnetic"}, "notes_on_the_results": {"notes": ["The remaining notes are on the crystal's structure and ground state.", "Another structure of this formula, a measured one (COD 9009219) in space group P6_3/mcm, lies 31 meV per atom below the crystal."]}, "run_times": {"this_property": ["Our DFT code, r²SCAN single point with Bader charges (16 atoms, 640 k-points, spin-polarised): 70 s on 16 vCPUs (AMD EPYC)."]}}